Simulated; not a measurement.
{"formula": "K3CeF7", "space_group": "Cm", "property": "orbital make-up of the electronic states", "method": {"name": "r²SCAN, with Löwdin's projections of the states", "program": "our DFT code", "known_error": "In our tests on 61 crystals, our DFT code and VASP agreed within 0.05 eV on a centre and 1 point on a share nine times in ten, but another choice of orbitals often changes a share by 10 to 60% of itself, and typically moves a centre by 0.1 eV, or by 0.3 for an early metal's d and 0.7 for a metal's p."}, "notes": ["Our DFT code projects the states on free atoms' orbitals, made orthogonal by Löwdin's method, and our own script averages over energy, so counts and shares are approximate.", "A shell's centre is the mean energy of the middle 80% of its filled states, over all its element's atoms, and its marks are the means around their 10% and 90% points. Its count includes its share of the bonds, so a formally empty shell has one too.", "What a shell has below the lowest energy that is counted, as in the 2s bands of N, O and F, is left out, so its count can be short.", "Energies are from the valence-band top, and states are counted down to −12 eV, or −17 for K 3p. A shell may have gaps between its marks, so its centre is a mean and needn't be a level. Weight in a distant band can pull a mark far out, and the centre too.", "The shares of the highest filled and the lowest empty state are means over any states that are degenerate with them. Those within 0.3 eV can differ, since a flatter band nearby can outweigh that state.", "The rest of the states lies in shells that aren't named, such as most elements' outer s, or in no orbital, as between the atoms. Most metals' empty p shells aren't projected on, so their neighbours' counts and shares take in part of that weight.", "The d shell of Ce is wide enough to take in part of the neighbours' states, so its weight in the filled states can be too high.", "These states are calculated without spin–orbit coupling, which would split Ce 4f.", "The remaining notes are on the crystal's structure and ground state.", "The gap of a halide in r²SCAN is typically 25 to 35% too narrow, by our tests."], "structure": {"cell": {"a": 8.677, "b": 8.267, "c": 7.091, "beta": 124.81}, "sites": [["K", "2a", 0, 0, 0], ["K", "4b", 0.0046, 0.2666, 0.522], ["Ce", "2a", 0.4556, 0, 0.9858], ["F", "2a", 0.1398, 0, 0.7567], ["F", "2a", 0.363, 0, 0.2222], ["F", "2a", 0.644, 0, 0.8668], ["F", "4b", 0.1343, 0.3105, 0.2391], ["F", "4b", 0.3699, 0.2223, 0.7725]], "relaxed_in": "r²SCAN", "starting_structure": "a calculated one from the Alexandria database"}, "values": {"filled_shells": {"K 3p": {"electrons_per_atom": 6.0, "centre_eV": -9.19, "lower_mark_eV": -9.3, "upper_mark_eV": -9.1}, "Ce 5d": {"electrons_per_atom": 1.2, "centre_eV": -1.8, "lower_mark_eV": -2.0, "upper_mark_eV": -1.5}, "Ce 4f": {"electrons_per_atom": 0.8, "centre_eV": -0.84, "lower_mark_eV": -1.3, "upper_mark_eV": -0.3}, "F 2p": {"electrons_per_atom": 5.6, "centre_eV": -0.87, "lower_mark_eV": -1.9, "upper_mark_eV": -0.2}}, "shares_within_0.3_eV_of_the_valence_band_top_percent": {"F 2p": 97, "Ce 4f": 1, "the rest": 2}, "shares_within_0.3_eV_of_the_conduction_band_bottom_percent": {"Ce 4f": 95, "F 2p": 4, "the rest": 1}, "shares_of_the_highest_filled_state_percent": {"F 2p": 99, "the rest": 1}, "shares_of_the_lowest_empty_state_percent": {"Ce 4f": 96, "F 2p": 3, "the rest": 1}}, "ground_state": {"method": "r²SCAN", "program": "our DFT code", "energy_above_hull_meV_per_atom": 5, "magnetic_order": "none"}, "notes_on_the_results": {"notes": ["The highest energy at which K 3p holds most of the states is −9.02 eV, and the next band begins 6.95 eV above that."]}, "run_times": {"this_property": ["Our DFT code, r²SCAN single point with density of states (11 atoms, 5×5×5 k-mesh, 1,210-point k-mesh for the density of states): 95 s on 16 vCPUs (Intel Xeon)."]}}